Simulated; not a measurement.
{"material": "bilayer Sb₂AsS₂", "family": "bilayers of layered halides, oxides and other crystals", "design": {"layer": "Sb2AsS2"}, "joint": "bilayer Sb₂AsS₂", "method": "Two layers in vacuum, at 0 K, with their atoms and lattice relaxed in r²SCAN+rVV10 (PAW, 500 eV, and 700 eV for the lattice). They are also pressed up to 1.2 Å closer and relaxed again, and the lower minimum is kept. Stiffnesses are those between the layers' centres of mass, with each plane of atoms free to move as a whole, and that for shear is the mean of two directions. The parted layers keep the joint's lattice. Where a crystal has two unlike gaps that alternate, only one is calculated. Band gaps are found on a k-mesh, where any spin–orbit shift is r²SCAN's, and any shift to HSE06 is interpolated from a mesh that may be coarser. Energies and forces have no spin–orbit coupling or dipole correction. No other stacking, magnetic order or charge-density wave is sought.", "check_against_measurements": {"summary": "The gap was compared with those of 43 bulk crystals (Crystallography Open Database), 36 of them with halogens outermost. On the 40 that gave a value it was 0.02 Å too wide on average, and 0.11 Å off in a change between two of them, against 1.0 Å for predicting none. Only three had gaps under 2 Å, which came out about 0.16 Å too narrow, and without them the error is 0.09 Å against 0.46. All but one had at most 8 atoms in a layer's cell, as only half of the list does. The comparison leaves out hydroxides, which are unchecked, and five layers with pnictogens outermost that had been compared earlier, one of which was 1.1 Å wider than its bulk crystal. The stiffnesses were compared with 13 crystals' each, nearly all from a bulk crystal's elastic constants or vibrations, which needn't be a bilayer's. A change in the shear stiffness was off by a factor of 2.3, against 2.7 for predicting none, and one in the normal stiffness by a factor of 2.6, which is no better than predicting none. Without that same pnictogen the factors are 1.5 and 1.9. The work of separation is unchecked.", "properties": {"gap between the layers": {"bar": "met", "least_change_taken_as_resolved": "0.35 Å"}}, "failed": {"normal stiffness": "an error in a change of 0.96 in the logarithm, against a bar of 0.25 and 0.88 for predicting no change"}}, "start": "The layers began as they lie in a library's structure of the crystal, in space group 12, which a learned potential had relaxed. Their gap began at 2.63 Å. Once relaxed, they were pressed 1.1 Å closer and relaxed again, which led to the same energy, within 0.002 J/m².", "spins": "The calculation has no spin polarisation.", "k_mesh": [14, 5], "values": {"normal_stiffness_GPa_per_nm": 101.8, "breathing_mode_per_cm": 45.1, "breathing_mode_share_of_rigid_motion": 0.99, "shear_stiffness_GPa_per_nm": 27.2, "shear_modes_per_cm": [21.6, 24.8], "gap_between_outermost_nuclei_angstrom": 2.514, "nearest_atoms": "As–Sb", "nearest_distance_angstrom": 3.45, "work_of_separation_J_per_m2": 0.491, "rigid_pull_angstrom_and_J_per_m2": [[-0.3605, 0.0997], [-0.1805, 0.0209], [-0.0005, 0.0], [0.1795, 0.0144], [0.3595, 0.0487], [0.5395, 0.0923], [0.7195, 0.1387], [0.8995, 0.184], [1.0795, 0.226]], "one_layer_as_it_lies_in_the_joint": {"method": "HSE06 plus r²SCAN's spin–orbit shift", "band_gap_eV": 1.48}, "bilayer": {"method": "HSE06 plus r²SCAN's spin–orbit shift", "band_gap_eV": 1.26}}, "structure_before_relaxing": {"lattice_angstrom": [[4.0059, 0.0, 0.0], [-2.0029, 11.486, 0.0], [0.0, 0.0, 22.68]], "symbols": ["Sb", "S", "As", "Sb", "As", "S", "S", "Sb", "Sb", "S", "Sb", "S", "As", "Sb", "As", "S", "S", "Sb", "Sb", "S"], "positions_angstrom": [[2.003, 7.677, 10.025], [2.003, 8.366, 7.599], [0.0, 5.83, 9.81], [0.0, 10.228, 7.376], [0.0, 5.478, 7.363], [0.0, 0.76, 7.357], [0.0, 10.547, 9.816], [2.003, 3.631, 7.148], [0.0, 1.08, 9.797], [2.003, 2.942, 9.574], [0.0, 7.855, 15.532], [0.0, 8.544, 13.106], [2.003, 6.008, 15.317], [2.003, 10.406, 12.883], [2.003, 5.656, 12.87], [2.003, 0.939, 12.864], [2.003, 10.726, 15.323], [0.0, 3.809, 12.655], [2.003, 1.258, 15.304], [0.0, 3.12, 15.081]], "layer": [0, 0, 0, 0, 0, 0, 0, 0, 0, 0, 1, 1, 1, 1, 1, 1, 1, 1, 1, 1]}, "structure": {"lattice_angstrom": [[3.9292, 0.0, 0.0], [-1.9646, 11.5251, 0.0], [0.0, 0.0, 22.68]], "symbols": ["Sb", "S", "As", "Sb", "As", "S", "S", "Sb", "Sb", "S", "Sb", "S", "As", "Sb", "As", "S", "S", "Sb", "Sb", "S"], "positions_angstrom": [[1.965, 7.687, 10.083], [1.965, 8.446, 7.706], [0.0, 5.873, 9.814], [0.0, 10.291, 7.43], [0.0, 5.557, 7.403], [0.0, 0.767, 7.397], [0.0, 10.636, 9.834], [1.965, 3.73, 7.207], [0.0, 1.108, 9.801], [1.965, 2.976, 9.549], [0.0, 7.795, 15.474], [0.0, 8.549, 13.132], [1.965, 5.968, 15.277], [1.965, 10.417, 12.88], [1.965, 5.652, 12.866], [1.965, 0.889, 12.846], [1.965, 10.758, 15.283], [0.0, 3.838, 12.597], [1.965, 1.234, 15.251], [0.0, 3.079, 14.974]], "layer": [0, 0, 0, 0, 0, 0, 0, 0, 0, 0, 1, 1, 1, 1, 1, 1, 1, 1, 1, 1]}, "run_times": ["r²SCAN+rVV10 relaxation of the lattice in the DFT code, 2 runs (20 atoms): 455 to 480 s each on 16 vCPUs (AMD EPYC, Intel Xeon).", "r²SCAN+rVV10 relaxation, 3 runs (10 to 20 atoms): 18 to 97 s each on 16 vCPUs (AMD EPYC).", "r²SCAN+rVV10 single points, 13 runs (20 atoms): 38 to 702 s each on 16 vCPUs (AMD EPYC, Intel Xeon).", "r²SCAN+rVV10 band edges, 4 runs (10 to 20 atoms): 13 to 60 s each on 16 vCPUs (AMD EPYC).", "r²SCAN spin–orbit band edges (10 atoms): 209 s on 16 vCPUs (AMD EPYC).", "HSE06 band edges, 2 runs (10 to 20 atoms): 182 to 604 s each on 16 vCPUs (AMD EPYC).", "r²SCAN spin–orbit band edges (20 atoms): 255 s on 60 vCPUs (Intel Xeon)."]}